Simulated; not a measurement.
{"film": "amorphous In–Ga–Zn oxide (In:Ga:Zn = 2:3:1)", "defect": "one added H", "series": "Added H atoms in amorphous In–Ga–Zn oxide (In:Ga:Zn = 2:3:1), from site to site", "method": "Plane-wave PAW DFT in our DFT code, at the one k-point (¼, ¼, ¼) and at the film's own fixed lattice. r²SCAN found the structures, with the middle of a smooth cutoff at 330 eV in the searches and then at 540 eV. HSE06, DD-PBE0 and HISS are single points at those structures, at 510 eV. DD-PBE0 has 1/ε∞ = 0.282 of exact exchange, by the film's calculated ε∞, and HISS is a double range-separated hybrid. An even number of electrons was relaxed without spin, and then tested for a lower magnetic state in r²SCAN, but in the hybrids only at saddles with a narrow gap. \"HSE06, relaxed\" is no single point, but has each structure converged again in HSE06. At each charge DFT relaxed starting structures about the site, and for a full shell that stayed there a learned potential proposed more. The lowest form at the site was taken, which needn't be the lowest in the cell. Where hops were searched, it then settled, step by step, into any lower minimum that it reaches with its electrons kept, either over less than 0.2 eV or, if that minimum is no hop away, by a way no higher than its lowest hop. Values are for the settled form unless they say otherwise. H was searched throughout one sphere, of radius 3.5 Å about an O, so its forms lie at different places. At +1 it's a hydroxyl. At −1 it was searched as H⁻ on metal, and separately as a hydroxyl beside two electrons that metals trap within 4.2 Å of the H, and a level takes the lower of those in each method unless it says otherwise. That second search mostly began by drawing two metals together as the O between them made way. It had no learned potential, hops or settling, so how fast its form arises is unknown, and charge 0 wasn't started from it. A hop moves an O or H by over 1.5 Å to another site, or changes what an H is bonded to. It keeps any trapped electrons at every minimum and saddle on its way, and in r²SCAN has a barrier back of at least 0.15 eV. Its barrier is r²SCAN's highest saddle over the start, with no zero-point energy or correction for images. Where it has several, those within 0.1 eV of that one were tested too, and some lower ones, as where its prefactor is large. Its rate adds the waiting time over any of them that lengthens the wait by a quarter or more in some method. An untested one may still be the slowest. A rate is along that one way, and counts no time in any minimum but the start. A hop's end may fall further. A single hop may be undone, so these aren't the activation energies of diffusion. Climbing-image nudged elastic bands (NEBs) ran towards the likeliest neighbouring minima. A saddle was sought at each hump, and any that converged was relaxed down both sides, until saddles, or NEBs with no hump, joined the two ends, or a few rounds had run. The lowest hops found are given, with each sort of end in turn. Rates are from harmonic transition-state theory with quantum modes and no thermal expansion, times Skodje and Truhlar's tunnelling factor for a parabolic barrier. A prefactor is one saddle's rate divided by exp(−barrier/kT), so it includes the zero-point energy, which the barrier leaves out. Every method's rate has r²SCAN's prefactor, in which any other mode within 15 cm⁻¹ of zero counts as 15. The modes are the whole cell's, at the lower cutoff. Structures and charges are r²SCAN's. In, Ga and Zn count as bonded to O within 2.65, 2.35 and 2.5 Å, and to H within 2.45, 2.2 and 2.25. A bond to O is broken or made if it passes that by 0.15 Å on both sides. Coordinates are in Å from the O, the vacant site, the H or the middle of two H.", "film's_making": "The film is modelled by 8 cubic, periodic and stoichiometric cells of 174 atoms, with no surface and no hydrogen of their own. A learned potential cooled each from a melt, at 10 K/ps from 1,900 to 700 K, at no pressure. r²SCAN relaxed the cells to zero pressure, though a cube keeps a shear stress of about 1 GPa, and aged them: it put a vacancy (neutral, and +2) or a proton at each O, or a hydride beside each metal atom, relaxed, undid that and relaxed again, and kept any form that was over 0.04 eV lower with no O–O or metal–metal bond. A wider search can still find lower ones. A sputtered or ALD film isn't made so, and its structure may differ.", "known_errors": "At 34 sites r²SCAN's search was repeated with twice the effort and another seed. Of their 50 lowest barriers, 37 stayed within 0.05 eV. The rest moved by a median of 24%, and three several-fold, mostly as the defect began in another form. At the full cutoff and with opposite finite differences, 12 hops' r²SCAN prefactors moved by 0.08 of a decade (root mean square; 20%), but the harmonic approximation itself wasn't tested. Converged again in cells eight times as large, in r²SCAN at the lower cutoff, 61 barriers moved by 0.10 eV (root mean square; 12% of their mean), and most where the defect rearranges the film widely. Nine more had saddles whose filled level lay over r²SCAN's conduction edge or within 0.3 eV of it, and at least four of those ionised. Even with their electrons kept at the defect, the nine fell by 25% on average (17% in HSE06 at those structures), and two by over 75%. At the same structures, 31 r²SCAN barriers differed in VASP by 0.05 eV (root mean square; 6%). Against the RPA at the same structures, 36 barriers of defects with H were on average 12% lower in r²SCAN, and 7 to 8% in HSE06 and DD-PBE0, while HISS's scattered by 12%. For 24 of bare vacancies, the root mean square difference was 5% in HSE06 and DD-PBE0, 10% in r²SCAN and 14% in HISS. ", "lab_check": "We found no measurement of single hops in a film, or of H⁻'s, so only H⁺'s long-range diffusion was tested. For H⁺ in crystalline In₂O₃, HSE06's diffusivity at 450 °C was 6 times the measured one, within our bar of 30 times, but its activation energy was 44% (0.21 eV) too high, which misses our bar of 25%. In amorphous InGaZnO₄, HSE06's diffusivity (a geometric mean of eight cells) was off from four measured ones by a factor of 12 (from the logarithms' root mean square), within the bar of 30, being about 12 times too low at 100 °C and 19 times too high at 400. Its activation energy was 54% (0.44 eV) over the slope through those four, which misses the bar of 25%, and the other methods' were 46 to 68% over. The search was widened after the first comparison, in which HSE06 had a factor of 14 and 61%. The four are from one study, by way of a later paper's figure, of films rich in H whose ratio we took to be 1:1:1, and don't lie on one line: deuterium's slope up to 200 °C is 0.89 eV, and H's from 300 °C is 1.29. In crystalline ZnO, where we set no bar as measured slopes disagree, HSE06's diffusivity at 300 °C was about 85 times two measured ones, which traps may lower. Models of films' anneals and transistors' drift that were built on like calculations have missed their tests against measurements.", "cell": {"atoms": "In24 Ga36 Zn12 O102", "side_Å": 13.13, "film's_density_g/cm³": 5.81}, "site": "cell 6, site 103, an O that was chosen at random, apart from its cell's others", "charges": [{"charge": "+1", "start": {"hydrogen_is": "a hydroxyl", "hydrogen": [{"nearest_O_Å": 0.974, "next_O_Å": 2.01, "between_those_O_Å": 2.92, "nearest_O's_metals": "Ga at 1.91 Å (5 O), In at 2.37 Å (6 O)", "Bader_charge_e": 0.58}]}, "search": "17 relaxations at neighbouring places, 36 NEBs and 36 saddles", "hops": [{"hop": "the proton moves to another O", "saddles_on_the_way": 1, "H_moves_Å": [3.51], "film's_change": {"furthest_move": "O by 1.25 Å", "move_over_0.5_Å": "6 O, 1 Zn and 1 In", "bonds_broken": "2 In–O and 1 Zn–O", "bonds_made": "2 In–O, 1 Ga–O and 3 Zn–O"}, "saddle": {"its_unstable_mode_moves_most": "O", "hydrogen": [{"nearest_O_Å": 0.978, "next_O_Å": 2.26, "between_those_O_Å": 3.21, "nearest_O's_metals": "Ga at 1.90 Å (4 O), In at 2.19 Å (6 O)", "Bader_charge_e": 0.59}], "moving_O's_metals": "Ga at 1.86 Å (5 O), In at 2.23 Å (6 O), Ga at 2.30 Å (5 O)", "atoms_within_3.5_Å_of_the_moving_O_xyz": "O 0.00 0.00 0.00; Ga -0.20 -0.77 1.69; In 1.13 1.74 -0.83; H 2.06 -0.85 0.33; Ga -1.81 0.97 -1.04; O -2.59 -0.61 -0.61; In -1.28 -2.19 -1.15; O -0.40 0.88 2.63; O -0.54 1.85 -2.04; O -0.54 -2.72 0.69; O -0.48 -1.09 -2.73; O 2.33 0.22 -1.94; O 1.41 -1.15 2.55; O -2.33 2.06 0.40; Ga -1.30 2.25 1.85; O 3.01 -0.99 0.55; O 0.27 3.10 0.99; O 2.56 1.92 0.72; Ga 1.36 -1.02 -2.95", "imaginary_wavenumber_cm⁻¹": 54}, "end": {"hydrogen_is": "a hydroxyl", "hydrogen": [{"nearest_O_Å": 0.988, "next_O_Å": 1.82, "between_those_O_Å": 2.74, "nearest_O's_metals": "Ga at 1.92 Å (4 O), In at 2.14 Å (6 O), Zn at 2.30 Å (5 O)", "Bader_charge_e": 0.63}]}, "end_over_the_start_eV": {"r²SCAN": 0.09, "HSE06": 0.05, "DD-PBE0": 0.05, "HISS": 0.05, "HSE06, relaxed": 0.05}, "barrier_eV": {"r²SCAN": 0.73, "HSE06": 0.74, "DD-PBE0": 0.74, "HISS": 0.76, "HSE06, relaxed": 0.74}, "barrier's_range_across_methods": {"eV": 0.03, "percent_of_their_mean": 5}, "zero-point_change_eV": 0.01, "rates": {"100 °C": {"prefactor_THz": 2.7, "log10_of_the_rate_per_second": {"r²SCAN": 2.6, "HSE06": 2.4, "DD-PBE0": 2.4, "HISS": 2.1, "HSE06, relaxed": 2.5}, "range_in_decades": 0.5, "H's_rate_over_D's": 1.0}, "250 °C": {"prefactor_THz": 2.9, "log10_of_the_rate_per_second": {"r²SCAN": 5.5, "HSE06": 5.3, "DD-PBE0": 5.3, "HISS": 5.1, "HSE06, relaxed": 5.4}, "range_in_decades": 0.3, "H's_rate_over_D's": 1.0}, "400 °C": {"prefactor_THz": 3.0, "log10_of_the_rate_per_second": {"r²SCAN": 7.0, "HSE06": 6.9, "DD-PBE0": 6.9, "HISS": 6.8, "HSE06, relaxed": 7.0}, "range_in_decades": 0.3, "H's_rate_over_D's": 1.0}}}, {"hop": "the proton moves to another O", "saddles_on_the_way": 2, "H_moves_Å": [3.02], "film's_change": {"furthest_move": "O by 0.63 Å", "move_over_0.5_Å": "1 O", "bonds_made": "1 Ga–O"}, "saddle": {"its_unstable_mode_moves_most": "H", "hydrogen": [{"nearest_O_Å": 1.192, "next_O_Å": 1.23, "between_those_O_Å": 2.36, "nearest_O's_metals": "Ga at 1.86 Å (4 O), In at 2.22 Å (6 O), Ga at 2.31 Å (5 O)", "Bader_charge_e": 0.59}], "atoms_within_3.5_Å_of_the_moving_H_xyz": "H 0.00 0.00 0.00; O -0.39 0.19 1.11; O 0.00 -0.60 -1.08; Ga -0.31 -1.93 0.20; Ga -1.39 1.62 0.48; O 0.25 2.33 -0.42; O 1.22 -2.03 1.28; In 1.15 0.95 -2.26; O 2.54 1.09 -0.68; O -2.41 1.26 -0.95; Ga -1.87 0.16 -2.36; Ga 1.81 2.30 0.77; O 2.20 0.99 2.02; In 2.96 -0.56 0.93; In 0.34 0.86 3.10; O -1.51 -2.53 1.59; O -2.49 -1.47 -1.85", "imaginary_wavenumber_cm⁻¹": 860}, "end": {"hydrogen_is": "a hydroxyl", "hydrogen": [{"nearest_O_Å": 0.982, "next_O_Å": 1.74, "between_those_O_Å": 2.6, "nearest_O's_metals": "Ga at 1.89 Å (4 O), Ga at 2.07 Å (5 O), In at 2.45 Å (6 O)", "Bader_charge_e": 0.6}]}, "end_over_the_start_eV": {"r²SCAN": 0.48, "HSE06": 0.46, "DD-PBE0": 0.46, "HISS": 0.5, "HSE06, relaxed": 0.45}, "barrier_eV": {"r²SCAN": 0.87, "HSE06": 0.84, "DD-PBE0": 0.85, "HISS": 0.9, "HSE06, relaxed": 0.84}, "barrier's_range_across_methods": {"eV": 0.06, "percent_of_their_mean": 7}, "zero-point_change_eV": -0.11, "rates": {"100 °C": {"prefactor_THz": 190.0, "log10_of_the_rate_per_second": {"r²SCAN": 2.5, "HSE06": 2.9, "DD-PBE0": 2.7, "HISS": 2.2, "HSE06, relaxed": 2.9}, "range_in_decades": 0.8, "H's_rate_over_D's": 4.4}, "250 °C": {"prefactor_THz": 60.0, "log10_of_the_rate_per_second": {"r²SCAN": 5.4, "HSE06": 5.7, "DD-PBE0": 5.6, "HISS": 5.1, "HSE06, relaxed": 5.7}, "range_in_decades": 0.5, "H's_rate_over_D's": 2.9}, "400 °C": {"prefactor_THz": 33.0, "log10_of_the_rate_per_second": {"r²SCAN": 7.0, "HSE06": 7.2, "DD-PBE0": 7.1, "HISS": 6.8, "HSE06, relaxed": 7.2}, "range_in_decades": 0.4, "H's_rate_over_D's": 2.3}}}, {"hop": "the proton moves to another O", "saddles_on_the_way": 2, "at_the_highest": "a rearrangement on the way", "H_moves_Å": [0.68], "film's_change": {"furthest_move": "O by 1.23 Å", "move_over_0.5_Å": "5 O", "bonds_broken": "1 In–O and 1 Zn–O", "bonds_made": "1 In–O, 1 Ga–O and 1 Zn–O"}, "saddle": {"its_unstable_mode_moves_most": "H", "hydrogen": [{"nearest_O_Å": 0.994, "next_O_Å": 1.66, "between_those_O_Å": 2.41, "nearest_O's_metals": "Ga at 1.87 Å (5 O), In at 2.11 Å (5 O), In at 2.55 Å (6 O)", "Bader_charge_e": 0.6}], "atoms_within_3.5_Å_of_the_moving_H_xyz": "H 0.00 0.00 0.00; O -0.50 -0.20 0.83; O 1.64 -0.05 -0.26; In 1.44 1.41 1.15; In 0.48 -2.06 0.98; Ga -2.30 0.15 0.43; O -2.13 1.10 -1.16; Ga 1.89 0.43 -2.00; O 0.72 2.94 -0.46; O 0.40 1.10 -2.89; O -2.57 -1.71 -0.51; O -2.33 1.77 1.49; In -0.78 2.70 -1.95", "imaginary_wavenumber_cm⁻¹": 55}, "end": {"hydrogen_is": "a hydroxyl", "hydrogen": [{"nearest_O_Å": 0.973, "next_O_Å": 2.28, "between_those_O_Å": 2.68, "nearest_O's_metals": "Ga at 1.89 Å (5 O), In at 2.19 Å (5 O), In at 2.37 Å (6 O)", "Bader_charge_e": 0.58}]}, "end_over_the_start_eV": {"r²SCAN": 0.87, "HSE06": 0.88, "DD-PBE0": 0.9, "HISS": 0.93, "HSE06, relaxed": 0.86}, "barrier_eV": {"r²SCAN": 1.03, "HSE06": 0.97, "DD-PBE0": 0.97, "HISS": 0.96, "HSE06, relaxed": 0.97}, "barrier's_range_across_methods": {"eV": 0.07, "percent_of_their_mean": 7}, "zero-point_change_eV": 0.02, "rates": {"100 °C": {"prefactor_THz": 1.5, "log10_of_the_rate_per_second": {"r²SCAN": -1.8, "HSE06": -1.0, "DD-PBE0": -0.9, "HISS": -0.8, "HSE06, relaxed": -0.9}, "range_in_decades": 0.9, "H's_rate_over_D's": 1.1}, "250 °C": {"prefactor_THz": 1.6, "log10_of_the_rate_per_second": {"r²SCAN": 2.2, "HSE06": 2.8, "DD-PBE0": 2.9, "HISS": 2.9, "HSE06, relaxed": 2.9}, "range_in_decades": 0.7, "H's_rate_over_D's": 1.1}, "400 °C": {"prefactor_THz": 1.6, "log10_of_the_rate_per_second": {"r²SCAN": 4.5, "HSE06": 4.9, "DD-PBE0": 4.9, "HISS": 5.0, "HSE06, relaxed": 5.0}, "range_in_decades": 0.5, "H's_rate_over_D's": 1.1}}, "notes": ["In HISS there is little or no barrier back, so the end wouldn't last."]}]}, {"charge": "−1", "start": {"hydrogen_is": "H on metal", "hydrogen": [{"nearest_O_Å": 2.425, "its_metals": "Ga at 1.89 Å (4 O), Ga at 1.97 Å (4 O), In at 1.99 Å (5 O)", "Bader_charge_e": -0.51}]}, "search": "22 relaxations at neighbouring places, 14 NEBs and 18 saddles", "ionising": "It can give electrons to the conduction band, as it becomes a hydroxyl. In r²SCAN the lowest such way found has its top 1.68 eV over the start. That is only an upper bound, and has no rate, since the band lies well over its true edge at this k-point.", "hops": [{"hop": "from H on metal to a hydroxyl", "saddles_on_the_way": 1, "H_moves_Å": [1.96], "film's_change": {"furthest_move": "In by 0.44 Å", "bonds_broken": "1 In–O"}, "saddle": {"its_unstable_mode_moves_most": "H", "hydrogen": [{"nearest_O_Å": 1.379, "next_O_Å": 2.46, "between_those_O_Å": 2.82, "nearest_O's_metals": "Ga at 1.99 Å (5 O), In at 2.10 Å (5 O), In at 2.14 Å (6 O)", "its_metals": "Ga at 1.87 Å (4 O), In at 2.04 Å (5 O)", "Bader_charge_e": -0.09}], "atoms_within_3.5_Å_of_the_moving_H_xyz": "H 0.00 0.00 0.00; O 0.06 -0.61 -1.24; Ga 0.58 -0.42 1.73; In -0.22 2.01 0.30; O 0.01 -2.20 1.09; O -2.22 1.05 -0.74; Ga -0.11 -2.53 -0.74; O 1.01 1.65 2.00; In 2.05 -0.69 -1.88; In -1.71 -0.39 -2.43; O 2.44 -0.61 1.93; Ga -3.06 0.49 0.80; O 0.50 2.77 -1.54; O -1.86 -2.36 -1.52; O -0.61 -0.83 3.23; O 2.91 1.16 -1.31; O 1.70 -2.69 -1.25", "imaginary_wavenumber_cm⁻¹": 1184}, "end": {"hydrogen_is": "a hydroxyl", "hydrogen": [{"nearest_O_Å": 0.995, "next_O_Å": 2.48, "between_those_O_Å": 2.87, "nearest_O's_metals": "Ga at 2.08 Å (5 O), In at 2.13 Å (5 O), In at 2.19 Å (6 O)", "Bader_charge_e": 0.48}], "trapped_electrons": {"of_the_highest_filled_level": "In with 5 O has 13% (and gains 0.55 e), Ga with 4 O has 11% (and gains 0.42 e)", "closest_of_those_metals": "In–Ga at 2.85 Å, against 3.28 in the perfect film"}}, "end_over_the_start_eV": {"r²SCAN": 0.4, "HSE06": 0.33, "DD-PBE0": 0.36, "HISS": 0.47, "HSE06, relaxed": 0.31}, "barrier_eV": {"r²SCAN": 0.83, "HSE06": 0.85, "DD-PBE0": 0.88, "HISS": 1.0, "HSE06, relaxed": 0.85}, "barrier's_range_across_methods": {"eV": 0.17, "percent_of_their_mean": 19}, "zero-point_change_eV": -0.06, "rates": {"100 °C": {"prefactor_THz": 71.0, "log10_of_the_rate_per_second": {"r²SCAN": 2.6, "HSE06": 2.4, "DD-PBE0": 2.0, "HISS": 0.4, "HSE06, relaxed": 2.4}, "range_in_decades": 2.2, "H's_rate_over_D's": 3.3}, "250 °C": {"prefactor_THz": 28.0, "log10_of_the_rate_per_second": {"r²SCAN": 5.4, "HSE06": 5.3, "DD-PBE0": 5.0, "HISS": 3.9, "HSE06, relaxed": 5.3}, "range_in_decades": 1.6, "H's_rate_over_D's": 2.1}, "400 °C": {"prefactor_THz": 20.0, "log10_of_the_rate_per_second": {"r²SCAN": 7.1, "HSE06": 7.0, "DD-PBE0": 6.7, "HISS": 5.8, "HSE06, relaxed": 6.9}, "range_in_decades": 1.2, "H's_rate_over_D's": 1.8}}, "notes": ["At the end, in r²SCAN, the highest filled level lies over the conduction edge or within 0.3 eV of it, so in a larger cell the band may take its electrons."]}, {"hop": "H moves among the metals", "saddles_on_the_way": 1, "at_the_highest": "a rearrangement on the way", "H_moves_Å": [2.96], "film's_change": {"furthest_move": "O by 1.14 Å", "move_over_0.5_Å": "5 O, 1 Zn and 2 In", "bonds_broken": "3 In–O, 2 Ga–O and 1 Zn–O", "bonds_made": "1 In–O, 1 Ga–O and 2 Zn–O"}, "saddle": {"its_unstable_mode_moves_most": "O", "hydrogen": [{"nearest_O_Å": 2.336, "its_metals": "Ga at 1.64 Å (4 O), Zn at 1.92 Å (4 O), In at 2.40 Å (5 O)", "Bader_charge_e": -0.46}], "moving_O's_metals": "Ga at 2.14 Å (5 O), In at 2.14 Å (5 O), In at 2.22 Å (6 O), Ga at 2.34 Å (4 O)", "atoms_within_3.5_Å_of_the_moving_O_xyz": "O 0.00 0.00 0.00; Ga -0.37 -2.10 0.11; In 1.68 -0.30 -1.29; In -0.74 2.02 0.56; Ga 0.63 -0.10 2.25; O -0.27 -1.78 1.92; O 1.28 -2.28 -0.69; O -2.59 1.10 -0.26; O 0.62 1.81 2.09; In -2.11 -0.27 -1.94; O -2.06 -1.97 -0.71; O 2.66 1.48 -0.79; O 0.18 3.04 -1.07; O -0.99 1.20 -2.97; O 2.49 -0.32 2.39; O 1.09 -0.80 -3.22", "imaginary_wavenumber_cm⁻¹": 135}, "end": {"hydrogen_is": "H on metal", "hydrogen": [{"nearest_O_Å": 2.415, "its_metals": "Ga at 1.59 Å (3 O), In at 2.14 Å (5 O)", "Bader_charge_e": -0.45}]}, "end_over_the_start_eV": {"r²SCAN": 0.45, "HSE06": 0.48, "DD-PBE0": 0.48, "HISS": 0.44, "HSE06, relaxed": 0.47}, "barrier_eV": {"r²SCAN": 0.9, "HSE06": 0.95, "DD-PBE0": 0.97, "HISS": 1.0, "HSE06, relaxed": 0.95}, "barrier's_range_across_methods": {"eV": 0.1, "percent_of_their_mean": 11}, "zero-point_change_eV": -0.02, "rates": {"100 °C": {"prefactor_THz": 27.0, "log10_of_the_rate_per_second": {"r²SCAN": 1.3, "HSE06": 0.6, "DD-PBE0": 0.4, "HISS": -0.1, "HSE06, relaxed": 0.7}, "range_in_decades": 1.4, "H's_rate_over_D's": 1.0}, "250 °C": {"prefactor_THz": 27.0, "log10_of_the_rate_per_second": {"r²SCAN": 4.8, "HSE06": 4.3, "DD-PBE0": 4.1, "HISS": 3.8, "HSE06, relaxed": 4.3}, "range_in_decades": 1.0, "H's_rate_over_D's": 1.0}, "400 °C": {"prefactor_THz": 28.0, "log10_of_the_rate_per_second": {"r²SCAN": 6.7, "HSE06": 6.4, "DD-PBE0": 6.2, "HISS": 5.9, "HSE06, relaxed": 6.4}, "range_in_decades": 0.8, "H's_rate_over_D's": 1.0}}}]}], "note_on_the_runs": "A run of rough relaxations has up to four, with the time of all and the steps of the longest.", "run_times": ["rough r²SCAN relaxations of a search, in our DFT code, 11 runs (175 atoms): 100 to 1,282 s each on 4 vCPUs (AMD EPYC, Intel Xeon).", "rough r²SCAN bands, with their saddles and descents, in our DFT code, 32 runs (175 atoms): 293 to 4,173 s each on 8 vCPUs (AMD EPYC, Intel Xeon).", "rough r²SCAN bands, with their saddles and descents, in our DFT code, 18 runs (175 atoms): 347 to 3,689 s each on 4 vCPUs (AMD EPYC, Intel Xeon).", "r²SCAN saddle search and single point, in our DFT code, 6 runs (175 atoms): 294 to 729 s each on 8 vCPUs (AMD EPYC, Intel Xeon).", "single points in HSE06, DD-PBE0, HISS, with the search for lower states, in our DFT code, 10 runs (175 atoms): 42 to 67 s each on one H100.", "HSE06 saddle search and single point, in our DFT code, 5 runs (175 atoms): 33 to 52 s each on one H100.", "r²SCAN relaxation and single point, in our DFT code, 5 runs (175 atoms): 239 to 461 s each on 8 vCPUs (AMD EPYC, Intel Xeon).", "HSE06 relaxation and single point, in our DFT code, 5 runs (175 atoms): 24 to 53 s each on one H100.", "the whole cell's rough r²SCAN force constants, by finite differences, in our DFT code, 7 runs (175 atoms): 216 to 255 s each on one H100."]}